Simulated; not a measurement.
{"property": "hyperfine couplings of a paramagnetic defect, as ESR and ENDOR would see them", "host": "zinc-blende InP", "formula": "InP", "defect": "Rh on a site of In", "symbol": "Rh_In", "charge": -1, "spin_S": "3/2", "method": "Every coupling is calculated by DFT, and not measured, in the plane-wave PAW program VASP 6.6.1 (a patched build), with the tensors as in Szász, Hornos, Marsman and Gali (Phys. Rev. B 88, 075202). Each is under its method's name: the screened hybrid HSE06; DD-PBE0, an unscreened hybrid with a share of 1/ε∞ = 0.103 of exact exchange (with ε∞ from r²SCAN in our DFT code); the meta-GGA r²SCAN; or the GGA PBEsol. With less exact exchange a trapped carrier tends to spread further. The cell has 216 sites, on r²SCAN's lattice from our DFT code, with one mean-value k-point, a cutoff of 400 eV and the PAW files In, P_GW and Rh_sv_GW. The starting structure and the spin came from an earlier search over sites, shapes and spins, in r²SCAN and HSE06 in our DFT code. HSE06 relaxed it at that spin, aiming at forces under 0.05 eV/Å. Each method was then made self-consistent at that one structure and spin, from HSE06's orbitals. To show the one k-point's error, which is probably smaller in the hybrids, PBEsol was also run on a 2×2×2 Monkhorst–Pack mesh. The contact term includes VASP's perturbative term for the core's polarisation at Rh, which VASP finds with a GGA's potential in every method. It leaves out the frozen core's polarisation at In and P. No quadrupole coupling is given for In, as the field gradient there depends too much on the PAW file or on spin–orbit coupling. No zero-field splitting is given, since this method can't give one for spins on heavier atoms or on separate anions. The calculation is scalar-relativistic, with no spin–orbit coupling, and so has no g shift and no orbital term. It has no vibrations either. Nuclear spins, moments and abundances are from EasySpin's table, after Stone (IAEA INDC(NDS)-0658 and 0650).", "lab_check": "For transition-metal guests' own nuclei, the method missed its check against 28 measured couplings: HSE06's median error in a coupling's size was 39%, with 8 within 30%. DD-PBE0's was 39%, r²SCAN's 51% and PBEsol's 48%. Even the 16 d³ and d⁵ ions of V to Fe, which have little orbital moment, were all too small in size in HSE06, by 30 to 57%. The 5 d⁷ and d⁸ ions of Co, Ni and Cu, whose orbital term is left out, were all too large, by 15 to 216%. For nuclei other than transition-metal guests' own, the method passed its check against 73 measured couplings of 45 centres: HSE06's median error in a coupling's size was 7%, with 65 within 30%. DD-PBE0's was 7%, r²SCAN's 10% and PBEsol's 19%. HSE06's median error in 16 measured quadrupole couplings' sizes was 8%, and 58 of 71 centres had the point group of their source's model. Signs weren't checked, and many of the measured values were read from abstracts or from others' tables. Another 8 measured centres have no finished calculation.", "known_error": "In tests in HSE06 on a few centres, the largest coupling of the atom with the most spin changed by up to 7% in a cell twice as large (5 centres, in SiC, AlN, Si₃N₄ and HfO₂), by up to 3% with a higher cutoff and finer grids (9 centres), and by under 1% when relaxed further (10). In the first two of those tests, weaker couplings changed by up to 11% and 6%. All of those were at the Γ point. For five more centres in smaller cells of InGaZnO₄, In₂O₃ and ZnO, three of them at a mean-value point, the higher cutoff and finer grids changed none by over 4%. In narrower gaps the spin reaches further, and the errors are larger: for Se⁺ in Si, in PBEsol, 512 sites on a mesh changed the nearest Si's coupling by about 20%, and a weaker one by over a factor of two. Each PAW file was tested on a few small radicals or free ions, against all-electron X2C in PySCF in the same functional, with the coupling's operator by our own code. Each isotope below has VASP's error in a for the worst test with s-like spin, and for the worst with pure p or d spin, whose a comes from polarisation alone, where there was such a test. Those errors are percentages of the all-electron HSE06 value, and a positive one lies on the side away from zero. With p or d spin, much of r²SCAN's and PBEsol's difference from HSE06 in a is this error in the core's treatment, so b and the atoms' spins compare the functionals more fairly. The field gradients weren't tested in that way. Quadrupole couplings of B, Zn, Ga, Ge and In may be somewhat off. Searching 47 defects again, with three times the random moves, found a state that was over 0.1 eV lower at 5 of their 154 stable charges (3%), all in oxides.", "definitions": "Couplings are for H = S·A·I, with the state's whole spin S, and include the sign of the isotope's magnetic moment. The isotropic part a is the contact term. The axial part b is half of the dipolar principal value of largest size, so an axial tensor has a + 2b along its axis and a − b across it. At g = 2, 28.0 MHz splits a line by 1 mT. Vzz is the electric field gradient's principal value of largest size, and η is |Vxx − Vyy|/|Vzz|. In the methods other than HSE06, b and Vzz are from the principal values whose axes lie nearest to HSE06's. An atom's spin is the net spin, in electrons, of all the space that is nearer to it than to any other atom, so a vacancy's is shared among its neighbours. The parts by angular momentum are those within its PAW sphere, which misses much of a diffuse orbital and can take in some of a neighbour's. Places are in Å from the defect's middle. They and the axes are in the Cartesian frame of the primitive cell below. A small v is a vacancy.", "notes": ["Another state, with S = 1/2, was relaxed too, and in HSE06 lies 0.22 eV above this one.", "Spin lies in the d shell of Rh. Except in high-spin d⁵ and octahedral d³, the missing orbital term can change its couplings by up to a factor of three, or even their sign."], "structure_in_HSE06": {"in_words": "One Rh lies on a 4-fold site of In, with 4 P at 2.37 Å.", "atoms_as_element_x_y_z_spin": ["Rh 0.00 0.00 0.00 1.61", "P -1.37 1.37 -1.37 0.18", "P 1.36 1.37 1.36 0.18", "P 1.36 -1.36 -1.37 0.18", "P -1.37 -1.36 1.36 0.18"]}, "spin_on_all_atoms_by_element": {"HSE06": {"In": 0.37, "P": 1.02, "Rh": 1.61}, "DD-PBE0": {"In": 0.42, "P": 1.15, "Rh": 1.43}, "r²SCAN": {"In": 0.38, "P": 1.16, "Rh": 1.45}, "PBEsol": {"In": 0.48, "P": 1.29, "Rh": 1.23}, "PBEsol on the mesh": {"In": 0.48, "P": 1.28, "Rh": 1.24}}, "isotopes": {"¹⁰³Rh": {"I": "1/2", "γ/2π_MHz/T": -1.348, "natural_abundance_percent": 100.0, "tests_on_radicals": {"with pure d spin": {"all_electron_a_in_HSE06_MHz": 95.3, "VASP's_error_percent": {"HSE06": 2, "r²SCAN": 7, "PBEsol": 1}}}}, "³¹P": {"I": "1/2", "γ/2π_MHz/T": 17.251, "natural_abundance_percent": 100.0, "tests_on_radicals": {"with s-like spin": {"all_electron_a_in_HSE06_MHz": 1159, "VASP's_error_percent": {"HSE06": 2, "r²SCAN": -4, "PBEsol": 3}}, "with pure p spin": {"all_electron_a_in_HSE06_MHz": 131, "VASP's_error_percent": {"HSE06": 14, "r²SCAN": -21, "PBEsol": 31}}, "VASP's_error_in_b_in_HSE06_percent": -1}}, "¹¹⁵In": {"I": "9/2", "γ/2π_MHz/T": 9.386, "Q_barn": 0.77, "natural_abundance_percent": 95.71, "tests_on_radicals": {"with s-like spin": {"all_electron_a_in_HSE06_MHz": 3007, "VASP's_error_percent": {"HSE06": -1, "r²SCAN": 1, "PBEsol": 4}}, "with pure p spin": {"all_electron_a_in_HSE06_MHz": -489, "VASP's_error_percent": {"HSE06": 8, "r²SCAN": 53, "PBEsol": 2}}, "VASP's_error_in_b_in_HSE06_percent": 2}}}, "about_the_shells": "No symmetry was imposed on the runs. The approximate point group has those of the crystal's operations that keep the nearby atoms within 0.07 Å (0.2 Å in a flexible network, if its bonds match), and the main spins and their couplings within 15%, in HSE06 or on a mesh if one was run. Spins and tensors are averaged over it, since the supercell and its k-point often have less symmetry than the defect. Where they split like nuclei by more than that, the group found is too low. A shell is the nuclei of one element that lie about as far from the defect's middle and whose principal values match within about 5% of the largest, by symmetry or by chance. Its values are their mean, and its place, neighbours and axis are those of one of them. Only the defect's own atoms, those with the most spin and the most strongly coupled are given, and none that lies nearly as close to the defect's image in the next cell. The values are for one frozen structure, whose spin can be gathered on fewer atoms than ESR finds. A real centre that hops or tunnels between like distortions shows their average, and one on another of the host's sites may differ.", "approximate_point_group": "Td", "shells": [{"nucleus": "¹⁰³Rh", "count": 1, "role": "the defect's own and the one with the most spin in HSE06", "place_Å": "0.00 0.00 0.00", "neighbours": "4 P at 2.37 Å", "spin_on_each_atom": {"HSE06": 1.607, "DD-PBE0": 1.43, "r²SCAN": 1.452, "PBEsol": 1.234, "PBEsol on the mesh": 1.234}, "spin_in_its_sphere_in_HSE06": {"s": 0.003, "p": 0.064, "d": 1.313, "f": -0.001}, "isotropic_a_MHz": {"HSE06": 29.0, "DD-PBE0": 21.5, "r²SCAN": 31.1, "PBEsol": 11.4, "PBEsol on the mesh": 11.4}, "core's_part_of_a_in_HSE06_MHz": 9.05, "axial_b_MHz": {"HSE06": 0.0, "DD-PBE0": 0.0, "r²SCAN": 0.0, "PBEsol": 0.0, "PBEsol on the mesh": 0.0}, "principal_values_in_HSE06_MHz": [29.0, 29.0, 29.0]}, {"nucleus": "³¹P", "count": 4, "place_Å": "-1.37 -1.36 1.36", "from_the_nearest_atom_with_the_most_spin_Å": 2.37, "neighbours": "1 Rh at 2.37 Å and 3 In at 2.55 Å", "spin_on_each_atom": {"HSE06": 0.176, "DD-PBE0": 0.189, "r²SCAN": 0.192, "PBEsol": 0.193, "PBEsol on the mesh": 0.193}, "spin_in_its_sphere_in_HSE06": {"s": 0.016, "p": 0.056, "d": 0.008}, "isotropic_a_MHz": {"HSE06": 110, "DD-PBE0": 103, "r²SCAN": 114, "PBEsol": 98.1, "PBEsol on the mesh": 98.2}, "axial_b_MHz": {"HSE06": 10.7, "DD-PBE0": 11.6, "r²SCAN": 11.3, "PBEsol": 11.6, "PBEsol on the mesh": 11.6}, "principal_values_in_HSE06_MHz": [132, 99.7, 99.7], "axis_of_b_in_HSE06": "-0.58 -0.58 0.58"}, {"nucleus": "¹¹⁵In", "count": 12, "place_Å": "2.90 -2.90 -0.03", "from_the_nearest_atom_with_the_most_spin_Å": 4.1, "neighbours": "4 P at 2.55 to 2.58 Å", "spin_on_each_atom": {"HSE06": 0.025, "DD-PBE0": 0.027, "r²SCAN": 0.025, "PBEsol": 0.029, "PBEsol on the mesh": 0.029}, "spin_in_its_sphere_in_HSE06": {"s": 0.006, "p": 0.01, "d": 0.006}, "isotropic_a_MHz": {"HSE06": 50.3, "DD-PBE0": 57.2, "r²SCAN": 55.7, "PBEsol": 63.6, "PBEsol on the mesh": 63.6}, "axial_b_MHz": {"HSE06": 2.69, "DD-PBE0": 2.76, "r²SCAN": 2.69, "PBEsol": 2.72, "PBEsol on the mesh": 2.73}, "principal_values_in_HSE06_MHz": [55.7, 48.1, 47.2], "axis_of_b_in_HSE06": "0.41 -0.41 0.81"}, {"nucleus": "³¹P", "count": 12, "place_Å": "4.41 -1.47 -4.42", "from_the_nearest_atom_with_the_most_spin_Å": 6.41, "neighbours": "4 In at 2.56 to 2.58 Å", "spin_on_each_atom": {"HSE06": 0.02, "DD-PBE0": 0.023, "r²SCAN": 0.024, "PBEsol": 0.026, "PBEsol on the mesh": 0.026}, "spin_in_its_sphere_in_HSE06": {"s": 0.003, "p": 0.01}, "isotropic_a_MHz": {"HSE06": 16.3, "DD-PBE0": 18.2, "r²SCAN": 20.0, "PBEsol": 21.6, "PBEsol on the mesh": 21.6}, "axial_b_MHz": {"HSE06": 2.19, "DD-PBE0": 2.47, "r²SCAN": 2.48, "PBEsol": 2.72, "PBEsol on the mesh": 2.73}, "principal_values_in_HSE06_MHz": [20.7, 14.2, 14.0], "axis_of_b_in_HSE06": "-0.64 0.43 0.64"}, {"nucleus": "¹¹⁵In", "count": 12, "place_Å": "5.89 -5.89 -0.01", "from_the_nearest_atom_with_the_most_spin_Å": 8.33, "neighbours": "4 P at 2.56 Å", "spin_on_each_atom": {"HSE06": 0.004, "DD-PBE0": 0.004, "r²SCAN": 0.004, "PBEsol": 0.005, "PBEsol on the mesh": 0.005}, "spin_in_its_sphere_in_HSE06": {"p": 0.002}, "isotropic_a_MHz": {"HSE06": 7.97, "DD-PBE0": 9.97, "r²SCAN": 9.99, "PBEsol": 13.0, "PBEsol on the mesh": 13.0}, "axial_b_MHz": {"HSE06": 0.49, "DD-PBE0": 0.55, "r²SCAN": 0.56, "PBEsol": 0.6, "PBEsol on the mesh": 0.6}, "principal_values_in_HSE06_MHz": [8.96, 7.53, 7.43], "axis_of_b_in_HSE06": "0.45 -0.45 0.77"}, {"nucleus": "¹¹⁵In", "count": 12, "place_Å": "5.89 2.95 -2.95", "from_the_nearest_atom_with_the_most_spin_Å": 7.22, "neighbours": "4 P at 2.55 to 2.56 Å", "spin_on_each_atom": {"HSE06": 0.001, "DD-PBE0": 0.001, "r²SCAN": 0.001, "PBEsol": 0.001, "PBEsol on the mesh": 0.001}, "isotropic_a_MHz": {"HSE06": 3.93, "DD-PBE0": 4.93, "r²SCAN": 4.72, "PBEsol": 6.18, "PBEsol on the mesh": 6.12}, "axial_b_MHz": {"HSE06": 0.16, "DD-PBE0": 0.2, "r²SCAN": 0.19, "PBEsol": 0.23, "PBEsol on the mesh": 0.23}, "principal_values_in_HSE06_MHz": [4.25, 3.79, 3.75], "axis_of_b_in_HSE06": "-0.54 -0.59 0.59"}, {"nucleus": "³¹P", "count": 12, "place_Å": "7.38 -1.47 -7.38", "from_the_nearest_atom_with_the_most_spin_Å": 10.54, "neighbours": "4 In at 2.56 Å", "spin_on_each_atom": {"HSE06": 0.004, "DD-PBE0": 0.005, "r²SCAN": 0.005, "PBEsol": 0.007, "PBEsol on the mesh": 0.007}, "spin_in_its_sphere_in_HSE06": {"p": 0.002}, "isotropic_a_MHz": {"HSE06": 3.35, "DD-PBE0": 4.35, "r²SCAN": 4.78, "PBEsol": 6.25, "PBEsol on the mesh": 6.07}, "axial_b_MHz": {"HSE06": 0.33, "DD-PBE0": 0.41, "r²SCAN": 0.42, "PBEsol": 0.51, "PBEsol on the mesh": 0.52}, "principal_values_in_HSE06_MHz": [4.02, 3.04, 3.0], "axis_of_b_in_HSE06": "-0.68 0.29 0.68"}, {"nucleus": "¹¹⁵In", "count": 12, "place_Å": "2.95 -5.89 -2.95", "from_the_nearest_atom_with_the_most_spin_Å": 7.22, "neighbours": "4 P at 2.56 Å", "spin_on_each_atom": {"HSE06": 0.0, "DD-PBE0": 0.001, "r²SCAN": 0.0, "PBEsol": 0.001, "PBEsol on the mesh": 0.001}, "isotropic_a_MHz": {"HSE06": -2.16, "DD-PBE0": -2.09, "r²SCAN": -2.54, "PBEsol": -2.08, "PBEsol on the mesh": -2.1}, "axial_b_MHz": {"HSE06": 0.04, "DD-PBE0": 0.03, "r²SCAN": 0.06, "PBEsol": 0.03, "PBEsol on the mesh": 0.03}, "principal_values_in_HSE06_MHz": [-2.23, -2.16, -2.09]}], "agreement_between_methods": {"about": "Each is against HSE06. The overlap is 1 − Σ|s − s′|/Σ(|s| + |s′|) over all atoms, and is 1 where their spins are the same. The counts and the mean are over the shells above that have a principal value of 5 MHz or more in HSE06, and the mean is of the changes' sizes, in the principal value whose axis lies nearest to that of HSE06's largest.", "DD-PBE0": {"overlap_of_the_atoms'_spins": 0.94, "shells_with_the_same_sign_of_a": "5 of 5", "same_strongest_shell": true, "mean_change_in_the_largest_principal_value_percent": 15}, "r²SCAN": {"overlap_of_the_atoms'_spins": 0.95, "shells_with_the_same_sign_of_a": "5 of 5", "same_strongest_shell": true, "mean_change_in_the_largest_principal_value_percent": 13}, "PBEsol": {"overlap_of_the_atoms'_spins": 0.88, "shells_with_the_same_sign_of_a": "5 of 5", "same_strongest_shell": true, "mean_change_in_the_largest_principal_value_percent": 36}}, "host_crystal": {"space_group": "F-43m", "primitive_cell_Å": ["2.9534 -2.9534 0.0000", "-2.9534 0.0000 -2.9533", "2.9534 2.9534 0.0000"], "supercell_matrix": [[-3, -6, -3], [-3, 0, 3], [-3, 0, -3]], "nearest_image_Å": 17.7}, "run_times": ["a rough start in PBEsol or PBEsol+U, an HSE06 relaxation, and the couplings in HSE06 and then in the three other methods, and in PBEsol on a mesh, in VASP (216 atoms): 44,403 s on 32 vCPUs (AMD EPYC).", "a rough start in PBEsol or PBEsol+U and an HSE06 relaxation of the other state, in VASP (216 atoms): 25,054 s on 32 vCPUs (AMD EPYC)."]}